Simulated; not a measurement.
{"formula": "LaRhIrP2", "space_group": "P4/nmm", "property": "plasma frequency and Fermi velocity", "method": {"name": "r²SCAN", "program": "The DFT code and BoltzTraP2 26.3.1", "known_error": "In our tests on 28 metals, its plasma frequencies missed the measured ones by 13% in the median and were mostly too high, most of all in the magnets Fe and FeSn, at 1.7 and 2.6 times the measured."}, "notes": ["BoltzTraP2 interpolated the bands from 312 irreducible k-points. The sums over the Fermi surface are at 300 K, without spin–orbit coupling. The plasma frequency is Drude's, unscreened. All electrons are taken to have one mean free path λ, which isn't calculated. Correlations that make electrons heavier are left out."], "structure": {"origin_choice": 2, "cell": {"a": 4.226, "c": 9.559}, "sites": [["La", "2c", 0.25, 0.25, 0.2569], ["Rh", "2a", 0.75, 0.25, 0], ["Ir", "2c", 0.25, 0.25, 0.6099], ["P", "2b", 0.75, 0.25, 0.5], ["P", "2c", 0.25, 0.25, 0.8627]], "relaxed_in": "r²SCAN", "starting_structure": "a calculated one from the Open Quantum Materials Database"}, "values": {"plasma_frequency_eV": 3.2, "rms_fermi_velocity_1e5_m_per_s": 3.84, "resistivity_times_mean_free_path_1e-16_ohm_m2": 19.8, "lowest_plasma_frequency_eV": 2.27, "highest_plasma_frequency_eV": 3.58, "resistivity_times_mean_free_path_along_best_axis_1e-16_ohm_m2": 16.2, "resistivity_times_mean_free_path_along_worst_axis_1e-16_ohm_m2": 35.0}, "ground_state": {"method": "r²SCAN", "program": "dft", "energy_above_hull_meV_per_atom": 0, "magnetic_order": "none"}, "notes_on_the_results": {"notes": ["The plasma frequency is 3.58 eV in the ab plane and 2.27 along c, with a root mean square of 3.20. On their own k-mesh, these sums have 0.46 states per eV and atom at the Fermi level.", "The resistivity times λ is 16.2 × 10⁻¹⁶ Ω m² in the ab plane and 35.0 along c, with a harmonic mean of 19.8."]}, "run_times": {"this_property": ["r²SCAN single point with band energies (10 atoms, 256 k-points, bands at 56 k-points): 16 s on 4 vCPUs (AMD EPYC).", "r²SCAN single point with band energies, 4 runs (10 atoms, 256 k-points): from 7 s (bands at 126 k-points) to 14 s (bands at 320 k-points) on 16 vCPUs (AMD EPYC), summing to 44 s.", "BoltzTraP2, band interpolation and Boltzmann transport, 3 runs (10 atoms, 6 bands): from 4 s (56 irreducible k-points) to 4 s (312 irreducible k-points) on 4 vCPUs (Intel Xeon), summing to 12 s.", "Together these used 14 vCPU-minutes."]}}